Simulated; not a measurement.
{"formula": "KCaCrCl6", "space_group": "P-31c", "property": "orbital make-up of the electronic states", "method": {"name": "r²SCAN+U+rVV10 (U = 1 eV on Cr), with Löwdin's projections of the states", "program": "our DFT code", "known_error": "In our tests on eleven compounds of Cr to Ni, VASP's U, which acts on other orbitals than our DFT code's, gave the d states 1 to 9 points more of the valence edge, in one made the lowest empty state another band's, and moved the d states' centre up by up to 0.4 eV and the anion's p down by up to 0.6 in the five where those were compared, while another choice of orbitals often changes a share by 10 to 60% of itself."}, "notes": ["Our DFT code projects the states on free atoms' orbitals, made orthogonal by Löwdin's method, and our own script averages over energy, so counts and shares are approximate.", "A shell's centre is the mean energy of the middle 80% of its filled states, over all its element's atoms, and its marks are the means around their 10% and 90% points. Its count includes its share of the bonds, so a formally empty shell has one too.", "Energies are from the valence-band top, and states are counted down to −17 eV. A shell may have gaps between its marks, so its centre is a mean and needn't be a level. Weight in a distant band can pull a mark far out, and the centre too.", "The U lowers the filled states of the shell that it acts on and raises the empty ones, so these figures depend on its size.", "The shares of the highest filled and the lowest empty state are means over any states that are degenerate with them. Those within 0.3 eV can differ, since a flatter band nearby can outweigh that state.", "The rest of the states lies in shells that aren't named, such as most elements' outer s, or in no orbital, as between the atoms. Most metals' empty p shells aren't projected on, so their neighbours' counts and shares take in part of that weight.", "The empty d shell of Ca is projected on for the shares, and not for the counts.", "The d shell of Ca is wide enough to take in part of the neighbours' states, so its weight in the filled states can be too high.", "The remaining notes are on the crystal's structure and ground state.", "In our tests on five chlorides and bromides, the gap in r²SCAN with a U was up to 1.5 eV too narrow.", "r²SCAN+U+rVV10 can choose the wrong magnetic order, or give one to a crystal that really has none."], "caution": "The crystal's structure or ground state is in some doubt; see the notes after the results.", "structure": {"cell": {"a": 6.688, "c": 12.854}, "sites": [["K", "2b", 0, 0, 0], ["Ca", "2c", "1/3", "2/3", 0.25], ["Cr", "2d", "2/3", "1/3", 0.25], ["Cl", "12i", 0.0398, 0.3871, 0.642]], "relaxed_in": "r²SCAN+U+rVV10 (U = 1 eV on Cr)", "starting_structure": "a calculated one from the Alexandria database"}, "values": {"filled_shells": {"K 3p": {"electrons_per_atom": 6.0, "centre_eV": -11.18, "lower_mark_eV": -11.2, "upper_mark_eV": -11.2}, "Cr 3d": {"electrons_per_atom": 4.4, "centre_eV": -1.83, "lower_mark_eV": -4.1, "upper_mark_eV": -0.1}, "Cl 3p": {"electrons_per_atom": 5.6, "centre_eV": -1.46, "lower_mark_eV": -2.8, "upper_mark_eV": -0.4}}, "shares_within_0.3_eV_of_the_valence_band_top_percent": {"Cl 3p": 66, "Cr 3d": 32, "Ca 3d": 1, "the rest": 2}, "shares_within_0.3_eV_of_the_conduction_band_bottom_percent": {"Cr 3d": 61, "Cl 3p": 32, "Ca 3d": 1, "the rest": 6}, "shares_of_the_highest_filled_state_percent": {"Cl 3p": 66, "Cr 3d": 33, "the rest": 1}, "shares_of_the_lowest_empty_state_percent": {"Cr 3d": 62, "Cl 3p": 30, "the rest": 7}, "other_spins_edge_below_the_valence_band_top_eV": 0.27, "other_spins_edge_above_the_conduction_band_bottom_eV": 1.31, "top_and_bottom_have_opposite_spins": false}, "ground_state": {"method": "r²SCAN+U+rVV10", "program": "our DFT code", "energy_above_hull_meV_per_atom": 28, "magnetic_order": "ferromagnetic", "kind_of_order_is_decided_in_this_method": false}, "notes_on_the_results": {"notes": ["The highest energy at which K 3p holds most of the states is −11.15 eV, and the next band begins 7.55 eV above that.", "The remaining notes are on the crystal's structure and ground state.", "The magnetic order is undecided, since the lowest states are too close to rank with confidence."]}, "run_times": {"this_property": ["Our DFT code, r²SCAN+U+rVV10 single point with density of states, 2 runs (18 atoms, 75 k-points, 500-point k-mesh for the density of states, spin-polarised): 57 to 71 s each on 16 vCPUs.", "Of these, the runs added for the analysis of the shells (methods run: r²SCAN+U+rVV10) used 15 vCPU-minutes.", "Of these, the runs added for the analysis of the band edges (methods run: r²SCAN+U+rVV10) used 19 vCPU-minutes.", "A calculation may also rest on runs that weren't added for it."]}}